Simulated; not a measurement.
{"formula": "MoN", "space_group": "P6_3mc", "property": "surface energy and work function", "of": {"face": "(1 0 -1 0)", "terminations": ["2 N, with Mo at 0.69 Å beneath it as cut", "2 N, with 2 Mo at 0.76 Å beneath it as cut"]}, "method": {"name": "r²SCAN on a slab", "program": "dft", "known_error": "In our r²SCAN tests, work functions were 0.2 eV too low on average and up to 0.7 (37 faces of 16 crystals), and five elements' mean surface energies within 21% of measurement; compounds' are untested."}, "notes": ["The surface stress is rough: in our test on one face of a metal, it went from 0.8 to 1.9 N/m with the mesh and the thickness.", "The cut breaks 24.7 Mo–Mo (2.62 to 3.11 Å) and 24.7 Mo–N (2.13 to 2.22 Å) bonds per nm², for the two new faces together.", "The slab's two sides differ, so its energy and stress are their means, and any pair of numbers is in the order of the terminations.", "The slab is bare and stoichiometric. A learned potential (PET-OMat) chose its cut and starting positions, from which r²SCAN relaxed it, with its middle held. A reconstruction may have been missed, and no other thickness was tried."], "structure": {"cell": {"a": 5.737, "c": 5.638}, "sites": [["Mo", "2a", 0, 0, 0], ["Mo", "6c", 0.4858, 0.5142, 0.0066], ["N", "2b", "1/3", "2/3", 0.7313], ["N", "6c", 0.1665, 0.8335, 0.263]], "relaxed_in": "r²SCAN", "starting_structure": "a measured one from the Crystallography Open Database", "slab": {"atoms": 48, "thickness_A": 14.9, "surface_cell": {"a": 5.64, "b": 5.74, "gamma": 90.0}}}, "values": {"mean_surface_energy_J_per_m2": 2.3, "work_function_eV": [4.33, 4.39], "mean_tensile_surface_stress_averaged_over_directions_N_per_m": -1.3, "outer_atoms_move_out_from_slab_middle_A": [{"N": -0.2}, {"N": -0.19}]}, "measured": ["Measured on MoN (phase not stated): work function 5.33 eV (capacitor top electrode material)."], "ground_state": {"method": "r²SCAN", "program": "dft", "energy_above_hull_meV_per_atom": 33, "magnetic_order": "none"}, "run_times": {"this_property": ["The learned potential PET-OMat, first guess at the structure, which DFT may not use (16 atoms): 7 s on 4 vCPUs (Intel Xeon).", "The learned potential PET-OMat, screening and relaxations of candidate slabs, 3 runs (at most 112 atoms): from 81 s (1 face) to 5.2 min (12 faces) on 16 vCPUs, summing to 8.8 min.", "r²SCAN relaxation in a fixed cell, 4 runs (cell with vacuum): from 35 s (32 atoms, 49 k-points, 8 steps) to 3.7 min (64 atoms, 28 k-points, 12 steps) on 16 vCPUs (AMD EPYC), summing to 7.2 min.", "r²SCAN single point, 8 runs: from 12 s (16 atoms, 1,200 k-points) to 2.1 min (64 atoms, 60 k-points, cell with vacuum) on 16 vCPUs (AMD EPYC), summing to 8.8 min.", "Together these used 6.6 vCPU-hours.", "These runs were for 4 cuts of its faces together."]}}